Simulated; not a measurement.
{"material": "amorphous SiO₂/largely crystalline HfO₂ with an oxide layer of 50% Ba and 50% Nd", "family": "dipole layers between amorphous silica and largely crystalline hafnia", "design": {"dopant": "Ba", "codopant": "Nd", "share": 50}, "added_cations_1e14_per_cm2": {"Ba": 3.63, "Nd": 3.63}, "method": "Learned potentials made this structure. NEP89 quenched the two films, and PET-MAD relaxed them, and then, with every mass set to 25 u, melted the middle of the stack at 5000 K, held it at 3200 K for 4.5 ps, cooled it to 1400 K in 9 ps and then to 100 K, and relaxed it. r²SCAN in our DFT code at 500 eV (PAW, Γ point, dipole correction) then relaxed it for up to 12 steps, towards 0.12 eV/Å. Atoms tagged 0 stayed where the potentials put them, and those tagged 2 moved as one body. The undoped stacks' and crystalline oxides' values were calculated beforehand in our DFT code, with the same PAW files. A threshold shift is the vacuum step of a blank, which is the same stack with a layer of HfO₂, less this stack's. The learned potential is poor for open 4f shells, so it melted La in place of Nd, and only the DFT relaxation tells the two apart. There Nd is trivalent, with its 4f electrons held in the core, so their levels are left out of the gap.", "check_against_measurements": "This method missed its check: for six elements, differences between mean shifts were 0.32 V off, where 0.25 was allowed and predicting no change gives 0.44. That supports a large change's direction, and not its size. The other quantities are unchecked. No measured shift was compared for Ba. No measured shift was compared for Nd.", "limits": "There is no silicon channel, gate metal or fixed charge, and the layer was put at the interface by hand. The potentials have no explicit long-range electrostatics. PET-MAD's energies favour large dipoles more than r²SCAN's do, so it probably exaggerates differences between layers. The slab's free faces can set its gap. The melt's height is fixed by an assumed volume for each oxide, which the added thickness mostly repeats.", "note": "This is one small glass. Its step scatters from glass to glass by 0.6 to 1.2 V, depending on the layer, so only the mean of many is a prediction. A state's shares are as our DFT code divides it among the atoms, and another division would give other shares.", "caution": "Some of these results are doubtful; see the notes after them.", "zero_of_the_shifts": "The blank only adds HfO₂ to HfO₂, which should shift nothing, yet its vacuum step lies 0.26 ± 0.05 V from that of the stack with no layer, for an unknown cause. So the zero of these shifts is unsure by about that much, and those from the blank were mostly more negative than the measured ones.", "threshold_shift_of_all_cells_V": {"mean": -1.04, "standard_error": 0.076, "cells": 128, "mean_from_the_stack_with_no_layer": -0.775}, "r2SCAN": {"vacuum_step_hafnia_less_silica_eV": 0.419, "slab_gap_eV": 3.595, "highest_filled_state_shares": {"Si": 0.0, "O": 0.96, "Hf": 0.04, "Nd": 0.0, "Ba": 0.0}, "lowest_empty_state_shares": {"Si": 0.17, "O": 0.66, "Hf": 0.04, "Nd": 0.1, "Ba": 0.03}, "threshold_shift_V": -1.892, "largest_force_left_eV_per_angstrom": 0.086, "dopants": {"Ba": {"effective_coordination_number": 5.17, "oxygen_bond_angstrom": 2.715, "share_of_its_oxygens_on_Si": 0.33, "share_of_its_oxygens_on_Hf": 0.67}, "Nd": {"effective_coordination_number": 5.2, "oxygen_bond_angstrom": 2.408, "share_of_its_oxygens_on_Si": 0.38, "share_of_its_oxygens_on_Hf": 0.62}}, "Si_O_Si_bridges": 44, "oxygens_on_one_Si": 8, "O_O_bonds": 0}, "structure_from_the_learned_potentials": {"cell_angstrom": [10.5, 10.5, 30.0], "elements": "Si Si O O O O O Si O O Si O O O Si O O O Si O O Si Si O O O O Si O O O O Si O Si O Si O Si O O O O O Si O Si Si Si O O Si Si O O O O O O Si O O O O O Si O Si Si O Si O O O O Hf O Hf Hf Hf O O O O O O Hf Hf Hf O O O Hf Hf Hf O O O O O Hf O O O O Hf Hf O O Hf O Hf O O O Hf Hf O O O Hf Hf O O Hf O Hf Hf O Hf O Hf O O O O O O O O O O O O O O Nd Nd O Nd O O Ba O Nd Ba O Ba O Ba O O", "tags": "000111010100000011001001000110110001111011011111100000000101101100010110222122122112112112122112112122221111222212121212121111222122111111112222111111111111111111", "positions_angstrom": [[7.484, 8.54, 6.407], [7.099, 0.85, 6.396], [1.597, 6.34, 6.065], [6.646, 9.276, 14.511], [1.881, 8.069, 12.854], [7.52, 1.127, 12.187], [4.735, 9.194, 9.074], [0.407, 8.725, 13.277], [6.748, 2.186, 5.53], [0.588, 9.758, 14.457], [2.865, 2.581, 6.532], [6.34, 3.605, 7.64], [8.898, 7.745, 6.454], [1.711, 3.65, 6.096], [1.023, 4.974, 6.707], [5.766, 0.5, 7.296], [1.161, 6.549, 10.761], [7.442, 3.76, 12.193], [5.43, 6.338, 6.171], [4.28, 2.982, 5.892], [5.125, 2.601, 11.311], [6.027, 9.98, 8.546], [9.657, 0.68, 8.226], [9.713, 2.619, 11.573], [5.428, 6.012, 7.786], [2.886, 7.628, 8.022], [1.308, 4.886, 8.309], [2.235, 7.623, 11.356], [9.228, 7.403, 10.622], [9.919, 5.189, 6.515], [6.537, 0.269, 9.866], [6.07, 6.811, 15.736], [6.574, 5.019, 8.423], [10.076, 2.051, 9.02], [5.82, 3.424, 6.099], [1.453, 3.125, 10.258], [8.355, 2.458, 12.545], [5.191, 5.071, 12.126], [9.268, 9.051, 10.745], [6.456, 7.503, 5.741], [3.473, 4.626, 10.0], [9.844, 4.751, 10.095], [7.07, 8.876, 7.955], [10.41, 9.441, 11.836], [3.667, 5.243, 11.536], [6.51, 4.662, 9.97], [6.042, 3.884, 11.347], [5.208, 9.695, 13.885], [6.74, 10.428, 11.44], [3.097, 2.569, 8.132], [2.08, 8.963, 5.936], [1.762, 10.338, 6.766], [2.645, 7.499, 6.417], [8.332, 1.097, 7.416], [2.472, 10.2, 8.21], [7.482, 9.965, 5.596], [10.321, 6.966, 8.465], [2.428, 8.891, 10.381], [4.007, 6.961, 5.728], [10.274, 6.346, 9.966], [10.013, 7.405, 13.527], [2.395, 1.121, 6.011], [9.458, 9.994, 9.397], [3.646, 6.866, 11.398], [0.201, 0.15, 7.096], [9.241, 6.435, 7.344], [7.943, 5.784, 8.036], [10.311, 3.16, 10.178], [3.154, 8.936, 8.944], [7.812, 9.199, 11.456], [2.402, 3.812, 9.099], [5.884, 4.93, 5.443], [5.642, 4.164, 22.54], [5.645, 7.665, 22.534], [8.17, 0.671, 22.735], [7.762, 7.66, 20.261], [8.167, 7.669, 22.732], [4.386, 0.665, 24.118], [8.71, 0.415, 20.521], [9.636, 4.167, 24.13], [2.916, 7.662, 22.725], [3.688, 6.457, 17.178], [1.889, 9.394, 20.902], [0.395, 0.678, 22.536], [5.862, 2.511, 17.45], [9.441, 6.552, 20.141], [4.387, 4.163, 24.123], [2.914, 0.628, 20.379], [0.647, 7.774, 20.384], [5.676, 2.417, 24.497], [1.984, 2.399, 20.855], [0.391, 4.165, 22.547], [9.636, 7.668, 24.118], [5.638, 3.854, 20.468], [8.719, 4.214, 20.345], [3.236, 2.411, 24.552], [7.17, 9.501, 20.946], [5.642, 10.41, 16.896], [0.427, 9.42, 24.481], [1.647, 0.765, 18.884], [1.804, 9.416, 23.013], [0.394, 7.664, 22.536], [2.92, 0.668, 22.727], [3.237, 9.413, 24.539], [0.434, 2.455, 17.09], [5.819, 0.923, 18.729], [4.837, 1.889, 15.871], [1.51, 5.223, 15.521], [8.486, 5.923, 24.551], [9.639, 0.669, 24.121], [5.646, 0.675, 22.538], [1.8, 2.415, 23.026], [4.216, 3.815, 15.578], [5.675, 9.416, 24.485], [7.182, 4.243, 19.046], [7.052, 5.917, 23.023], [0.829, 2.673, 19.13], [8.167, 4.168, 22.744], [1.866, 6.131, 20.766], [3.237, 5.918, 24.549], [2.722, 5.819, 18.905], [7.054, 9.42, 23.022], [4.68, 2.177, 19.999], [6.976, 7.594, 18.433], [6.66, 8.551, 16.604], [10.12, 4.347, 19.012], [4.384, 7.662, 24.113], [1.799, 5.912, 23.026], [8.488, 9.418, 24.55], [2.0, 3.267, 16.162], [0.426, 5.92, 24.497], [7.052, 2.419, 23.028], [7.232, 2.592, 20.959], [9.666, 2.207, 20.269], [8.84, 5.412, 14.94], [7.755, 0.535, 18.823], [4.577, 5.221, 19.452], [2.212, 4.054, 18.228], [9.56, 9.14, 20.133], [7.114, 5.798, 20.965], [8.488, 2.418, 24.557], [5.675, 5.916, 24.49], [0.428, 2.415, 24.5], [2.916, 4.164, 22.74], [8.49, 8.402, 16.126], [4.288, 10.211, 19.225], [5.749, 5.098, 17.348], [0.092, 4.557, 13.746], [2.632, 4.76, 12.659], [7.823, 7.081, 13.936], [8.929, 2.524, 14.011], [1.38, 2.731, 14.375], [9.513, 0.735, 15.732], [4.785, 0.756, 14.215], [3.533, 6.316, 14.814], [2.757, 9.504, 17.173], [4.119, 8.636, 14.437], [9.85, 6.269, 17.169], [1.412, 7.44, 18.533], [2.977, 1.819, 12.438], [3.098, 1.525, 16.516], [5.425, 9.867, 12.222]]}, "structure_after_r2SCAN": {"cell_angstrom": [10.5, 10.5, 30.0], "elements": "Si Si O O O O O Si O O Si O O O Si O O O Si O O Si Si O O O O Si O O O O Si O Si O Si O Si O O O O O Si O Si Si Si O O Si Si O O O O O O Si O O O O O Si O Si Si O Si O O O O Hf O Hf Hf Hf O O O O O O Hf Hf Hf O O O Hf Hf Hf O O O O O Hf O O O O Hf Hf O O Hf O Hf O O O Hf Hf O O O Hf Hf O O Hf O Hf Hf O Hf O Hf O O O O O O O O O O O O O O Nd Nd O Nd O O Ba O Nd Ba O Ba O Ba O O", "tags": "000111010100000011001001000110110001111011011111100000000101101100010110222122122112112112122112112122221111222212121212121111222122111111112222111111111111111111", "positions_angstrom": [[7.484, 8.54, 6.407], [7.099, 0.85, 6.396], [1.597, 6.34, 6.065], [6.7, 9.336, 14.248], [1.996, 8.053, 12.821], [7.565, 1.148, 12.123], [4.735, 9.194, 9.074], [0.51, 8.669, 13.29], [6.748, 2.186, 5.53], [0.694, 9.652, 14.514], [2.865, 2.581, 6.532], [6.34, 3.605, 7.64], [8.898, 7.745, 6.454], [1.711, 3.65, 6.096], [1.023, 4.974, 6.707], [5.766, 0.5, 7.296], [1.208, 6.567, 10.715], [7.458, 3.761, 12.167], [5.43, 6.338, 6.171], [4.28, 2.982, 5.892], [5.144, 2.616, 11.237], [6.027, 9.98, 8.546], [9.657, 0.68, 8.226], [9.741, 2.652, 11.572], [5.428, 6.012, 7.786], [2.886, 7.628, 8.022], [1.308, 4.886, 8.309], [2.299, 7.62, 11.312], [9.265, 7.418, 10.634], [9.919, 5.189, 6.515], [6.605, 0.29, 9.808], [6.129, 6.896, 15.423], [6.574, 5.019, 8.423], [10.076, 2.051, 9.02], [5.82, 3.424, 6.099], [1.465, 3.134, 10.238], [8.381, 2.473, 12.54], [5.207, 5.083, 12.085], [9.324, 9.068, 10.769], [6.456, 7.503, 5.741], [3.512, 4.63, 9.93], [9.871, 4.767, 10.101], [7.07, 8.876, 7.955], [10.459, 9.435, 11.877], [3.709, 5.285, 11.449], [6.539, 4.687, 9.965], [6.062, 3.887, 11.33], [5.237, 9.781, 13.721], [6.781, 10.452, 11.386], [3.097, 2.569, 8.132], [2.08, 8.963, 5.936], [1.762, 10.338, 6.766], [2.645, 7.499, 6.417], [8.332, 1.097, 7.416], [2.472, 10.2, 8.21], [7.482, 9.965, 5.596], [10.321, 6.966, 8.465], [2.409, 8.918, 10.364], [4.007, 6.961, 5.728], [10.301, 6.359, 9.97], [10.162, 7.311, 13.452], [2.395, 1.121, 6.011], [9.505, 10.001, 9.407], [3.733, 6.905, 11.228], [0.201, 0.15, 7.096], [9.241, 6.435, 7.344], [7.943, 5.784, 8.036], [10.325, 3.168, 10.173], [3.154, 8.936, 8.944], [7.851, 9.216, 11.435], [2.411, 3.817, 9.086], [5.884, 4.93, 5.443], [5.762, 4.301, 22.178], [5.765, 7.802, 22.171], [8.29, 0.808, 22.372], [7.871, 7.784, 19.94], [8.287, 7.806, 22.369], [4.506, 0.801, 23.755], [8.853, 0.546, 20.182], [9.756, 4.304, 23.767], [3.036, 7.798, 22.362], [3.802, 6.596, 16.866], [2.022, 9.518, 20.542], [0.515, 0.814, 22.174], [5.977, 2.671, 17.196], [9.55, 6.692, 19.786], [4.507, 4.299, 23.76], [3.064, 0.754, 20.037], [0.774, 7.914, 20.032], [5.796, 2.553, 24.135], [2.135, 2.535, 20.522], [0.511, 4.302, 22.184], [9.756, 7.804, 23.756], [5.779, 3.995, 20.112], [8.849, 4.36, 19.999], [3.356, 2.547, 24.19], [7.29, 9.659, 20.567], [5.82, 10.569, 16.595], [0.547, 9.556, 24.118], [1.782, 0.901, 18.557], [1.924, 9.552, 22.651], [0.514, 7.8, 22.173], [3.04, 0.804, 22.364], [3.357, 9.549, 24.176], [0.536, 2.56, 16.82], [5.974, 1.048, 18.447], [4.99, 2.079, 15.6], [1.556, 5.318, 15.299], [8.606, 6.059, 24.188], [9.759, 0.805, 23.758], [5.766, 0.812, 22.176], [1.92, 2.552, 22.664], [4.37, 4.012, 15.309], [5.795, 9.552, 24.122], [7.35, 4.418, 18.673], [7.172, 6.054, 22.66], [0.964, 2.805, 18.856], [8.287, 4.305, 22.381], [1.994, 6.272, 20.42], [3.357, 6.054, 24.186], [2.842, 5.942, 18.575], [7.174, 9.556, 22.659], [4.81, 2.308, 19.676], [7.046, 7.692, 18.122], [6.677, 8.64, 16.33], [10.285, 4.494, 18.714], [4.504, 7.799, 23.75], [1.919, 6.049, 22.663], [8.608, 9.555, 24.187], [2.086, 3.361, 15.91], [0.546, 6.056, 24.134], [7.172, 2.555, 22.666], [7.348, 2.72, 20.582], [9.788, 2.347, 19.944], [8.797, 5.409, 14.787], [7.945, 0.691, 18.448], [4.699, 5.324, 19.076], [2.345, 4.167, 17.922], [9.689, 9.278, 19.77], [7.222, 5.931, 20.611], [8.608, 2.554, 24.194], [5.795, 6.053, 24.127], [0.548, 2.551, 24.137], [3.036, 4.3, 22.378], [8.508, 8.441, 15.818], [4.433, 10.332, 18.888], [5.87, 5.205, 17.035], [0.107, 4.647, 13.645], [2.632, 4.9, 12.554], [7.912, 7.182, 13.814], [8.938, 2.538, 14.003], [1.441, 2.817, 14.131], [9.524, 0.776, 15.747], [4.869, 0.855, 14.005], [3.619, 6.358, 14.613], [2.823, 9.62, 16.812], [4.154, 8.759, 14.329], [9.93, 6.378, 16.913], [1.517, 7.566, 18.183], [2.955, 1.809, 12.348], [3.251, 1.678, 16.206], [5.409, 9.901, 12.051]]}, "notes_on_the_results": {"known_limit": "Where our DFT code holds a lanthanide's 4f shell in the core, it uses pslibrary's PAW files with an added f projector. That projector was set by agreement with VASP, so a repeat in VASP isn't wholly independent. "}, "run_times": ["melt and quench of 2 cells with the learned potential PET-MAD, 64 runs (162 atoms): 2,136 to 4,537 s each on 4 vCPUs (AMD EPYC, Intel Xeon).", "r²SCAN relaxation in our DFT code, 128 runs (162 atoms): 134 to 1,223 s each on 16 vCPUs (AMD EPYC, Intel Xeon).", "HSE06 single point in our DFT code, 4 runs (162 atoms): 414 to 756 s each on 16 vCPUs (AMD EPYC, Intel Xeon)."]}